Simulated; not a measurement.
{"formula": "NaYRuH6", "space_group": "F-43m", "property": "relaxed structure and formation energy", "method": {"name": "r²SCAN", "program": "dft", "known_error": "On compounds other than oxides and halides in our tests, it missed measured formation enthalpies by 0.06 eV per atom and volumes by 1.6% on average. Its competing phases and elements may have used any of our builds. Put on one zero, their energies agreed within 0.13 meV per atom in nine of ten, but about one magnetic run in fifty ended in another state."}, "notes": ["A learned potential took the relaxation's first steps, and DFT finished it. No distortion of lower symmetry was looked for, except any that an order of spins or orbitals brings, so the crystal may be unstable against one.", "The hull is built from a list of measured and predicted phases of these elements, in the same method. Most of those were relaxed by a learned potential and then loosely by DFT, which in a few left the potential's cell as it was.", "In our tests the cohesive energies of 22 transition metals missed by 0.4 eV per atom on average, and a compound carries its elements' errors in proportion.", "The formation energy leaves out zero-point energy, which matters with so much hydrogen.", "The formation energy is relative to bcc Na, hcp Y (ferromagnetic in r²SCAN, unlike the real metal; the moments lower that metal by about 40 meV per Y atom), hcp Ru and H₂ molecules.", "Our list of phases has no other structure of this formula, so none was compared.", "The gap in r²SCAN is typically 20 to 30% too narrow, by our tests."], "values": {"formation_energy_eV_per_atom": -0.595, "energy_above_hull_meV_per_atom": 0, "cohesive_energy_eV_per_atom": 3.43, "band_gap_eV": 2.93, "gap_is_direct": false, "least_direct_gap_eV": 2.96, "density_g_per_cm3": 4.25, "volume_Å3_per_atom": 9.5, "magnetic_order": "none", "dimensions_of_bonding": 3, "is_polar": false, "nearest_neighbours_Å": {"Ru–H": 1.7, "Na–H": 2.47, "Y–H": 2.47}, "neighbours": {"Na": "12 H at 2.47 Å [NaH₁₂ cuboctahedron]", "Y": "12 H at 2.47 Å and 4 Ru at 3.03 Å [YH₁₂ cuboctahedron]", "Ru": "6 H at 1.70 Å, 4 Na at 3.03 Å and 4 Y at 3.03 Å [RuH₆ octahedron]", "H": "1 Ru at 1.70 Å, 2 Na at 2.47 Å and 2 Y at 2.47 Å"}, "shortest_distances_of_other_pairs_Å": {"Na–Y": 3.5}, "lowest_mixture_of_other_formulas": [{"formula": "YRuH4", "space_group": "P2_1/c", "share_of_atoms": 0.444, "formation_energy_eV_per_atom": -0.549, "structure_is_by_analogy": true}, {"formula": "Na3RuH7", "space_group": "P4_2/mnm", "share_of_atoms": 0.407, "formation_energy_eV_per_atom": -0.336, "structure_is_from": "the Materials Project"}, {"formula": "YH3", "space_group": "P6_3cm", "share_of_atoms": 0.148, "formation_energy_eV_per_atom": -0.714, "structure_is_from": "the Materials Project"}], "energy_above_that_mixture_meV_per_atom": -109}, "structure": {"cell": {"a": 6.994}, "sites": [["Na", "4a", 0, 0, 0], ["Y", "4b", 0.5, 0.5, 0.5], ["Ru", "4c", 0.25, 0.25, 0.25], ["H", "24g", 0.0075, 0.25, 0.25]], "relaxed_in": "r²SCAN", "before_relaxation": {"source": "a calculated one, made by putting other elements into a structure from the Materials Project or the Crystallography Open Database and relaxing it with the learned potential PET-OMat", "space_group": "F-43m", "cell": {"a": 7.029}, "sites": [["Na", "4a", 0, 0, 0], ["Y", "4b", 0.5, 0.5, 0.5], ["Ru", "4c", 0.25, 0.25, 0.25], ["H", "24g", 0.0072, 0.25, 0.25]]}}, "notes_on_the_results": {"notes": ["Through its 12 H, Na shares faces with 6 Y and 4 Ru, and corners with 12 Na. Through its 12 H, Y shares faces with 6 Na and 4 Ru, and corners with 12 Y. Through its 6 H, Ru shares faces with 4 Na and 4 Y.", "The relaxed crystal is itself among the listed phases, one from our own calculations.", "No moments survive from a start with parallel spins.", "The band gap is indirect, from W to X. The least direct gap lies at X."]}, "run_times": {"relaxation_and_ground_state": ["The learned potential PET-MAD, first guess at the structure, which DFT may not use (9 atoms): 14 s on 4 vCPUs (Intel Xeon).", "r²SCAN single point, 2 runs (9 atoms): 3 s (432 k-points) and 4 s (5×5×5 k-mesh, spin-polarised) on 4 vCPUs (Intel Xeon).", "r²SCAN relaxation (9 atoms, 5×5×5 k-mesh, 7 steps): 8 s on 4 vCPUs (Intel Xeon Platinum 8488C).", "r²SCAN single point with band energies, 3 runs (9 atoms, 5×5×5 k-mesh): from 4 s (bands at 11 k-points) to 8 s (bands at 30 k-points) on 4 vCPUs (Intel Xeon), summing to 17 s.", "Together these used 3.1 vCPU-minutes."]}}